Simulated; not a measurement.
{"formula": "Ca3In2Bi4", "space_group": "Pnnm", "property": "Bader charges", "method": {"name": "r²SCAN+rVV10, with Bader's analysis of the density", "program": "our DFT code", "known_error": "In our tests on over 100 crystals, our DFT code's and VASP's mean charges of an element differed by 0.01 e in the median, and by about 0.3 e at most, in perchlorates, where our DFT code's match a calculation with all the electrons."}, "notes": ["Sites are numbered by element in the order of the structure's list, and are given only where an element's atoms differ by 0.05 e or more.", "A Bader charge is not an oxidation state: in a salt it's usually smaller, and in an alloy it also counts how the atoms share the space.", "Our own script averages the atoms' charges, and gives any maximum of the density on a bond between two like atoms of a non-metal or metalloid to those atoms.", "Electrons between the atoms, as in an electride, count as an atom's unless the density has a maximum there.", "The values leave out spin–orbit coupling."], "caution": "The crystal's structure or ground state is in some doubt; see the notes after the results.", "values": {"mean_charges_e": {"Ca": 1.4, "In": 0.31, "Bi": -1.2}, "charges_of_unlike_sites_e": {"Bi1": -1.26, "Bi2": -1.14}, "mean_basin_volumes_Å3": {"Ca": 15.8, "In": 27.9, "Bi": 46.8}}, "structure": {"cell": {"a": 7.034, "b": 17.228, "c": 4.795}, "sites": [["Ca", "2a", 0, 0, 0], ["Ca", "4g", 0.3002, 0.194, 0], ["In", "4g", 0.1459, 0.4101, 0], ["Bi", "4g", 0.2108, 0.824, 0], ["Bi", "4g", 0.2673, 0.5742, 0]], "relaxed_in": "r²SCAN+rVV10", "starting_structure": "a calculated one from the Alexandria database"}, "ground_state": {"method": "r²SCAN+rVV10", "program": "our DFT code", "energy_above_hull_meV_per_atom": 4, "magnetic_order": "none"}, "notes_on_the_results": {"notes": ["The remaining notes are on the crystal's structure and ground state.", "The ground state's bands, in r²SCAN+rVV10, touch or overlap only slightly, and that functional can close a real gap.", "Spin–orbit coupling takes the ground state's density of states at the Fermi level from 0.03 to 0.10 per eV per atom."]}, "run_times": {"this_property": ["Our DFT code, r²SCAN+rVV10 single point with Bader charges (18 atoms, 140 k-points): 26 s on 16 vCPUs (AMD EPYC)."]}}